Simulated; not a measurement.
{"material": "TaN on AlGaSb₂(110)", "family": "semiconductors under one contact", "design": {"semiconductor": "AlGaSb2", "face": "(110)", "contact": "TaN"}, "name": "TaN on AlGaSb₂(110)", "semiconductor": "AlGaSb2", "semiconductor_face": "(110)", "contact": "TaN", "contact_structure": "rock salt", "contact_space_group": "Fm-3m", "spin": "none, so any magnetic order is left out", "terminating_element": null, "segregated_element": null, "method": "Periodic cells of alternating semiconductor and contact, each with two interfaces and its own orientation of the contact, which takes the strain. The learned potential PET-MAD chose each cell's endings and arrangement. Our DFT code then relaxed all but the semiconductor's middle in r²SCAN (PAW, 480 eV). A barrier joins r²SCAN's Fermi level to the bulk's HSE06 band edges through the electrostatic potential in that middle, with spin–orbit coupling in the valence edge. It and the interface energy are means of the cell's two interfaces. The interface energy is against the bulk semiconductor and a bulk supercell of the strained contact that is free to distort, at the chemical potentials given, which are in the middle of any range that is left free, and against the pure element for any added atoms. That supercell has the area in which the cell was searched, and is at least 8 Å thick. The interface energy with no reservoir has each cell at the potentials that favour it least, of those that the two crystals allow with the difference between the two mixed elements held as given. A relaxation has settled once its forces are under 0.12 eV/Å and the next step promises under 0.03 eV, or once they are under 0.35 eV/Å and two steps have gained under 0.03 eV.", "check_against_measurements": {"summary": "The calculated electron barriers were compared with 84 published values, for cleanly laid metals and a few silicides on 16 semiconductors, and their difference between two semiconductors under one contact was 0.42 eV off (root mean square), or 0.38 eV without two partly finished cases. Diamond, SiC, GaN and ZnO were then set aside, as their barriers had been 0.6 to 1.2 eV off in separate checks of changing the contact, and on the other eleven it was 0.30 eV off, against 0.58 eV for predicting none, with barriers that were 0.16 eV too low on average, and nearly 0.4 eV on ZnS, ZnTe and CdTe. The difference between two contacts on one III–V crystal was worse than predicting none, and so was that between two nitrides or other such compounds on Si or Ge. On Ge, counting a later comparison, six of the seven contacts that were calculated under 0.35 eV measure 0.49 to 0.60. The ordered alloys, InAs, GaSb, AlSb, AlP, BP, BAs, BeTe, CdSe, the polar faces of CdS, compound contacts on any of these but Si and Ge, hole barriers, interface energies and the effect of changing the face are unchecked.", "properties": {"electron barrier": {"bar": "missed, with an error in a change of 0.42 eV, against a bar of 0.40 and 1.50 for predicting no change, once two partly finished cases are counted", "least_change_taken_as_resolved": "0.45 eV"}}, "failed": {"a barrier's change between two contacts on one III–V crystal": "an error in a change of 0.22 eV, against a bar of 0.40 and 0.17 for predicting no change", "a barrier's change between two nitrides or other such compounds on Si or Ge": "an error in a change of 0.36 eV, against a bar of 0.40 and 0.26 for predicting no change"}}, "notes": ["every interface is clean and at 0 K; the search lets the outer 3 to 4 Å of each crystal mix, which for a reactive metal can take up most or all of the contact, as that may be only 11 Å thick", "the search is short and can miss the lowest arrangement, and the barriers have no image lowering or band bending", "the k-mesh is shifted to leave out the zone's centre, so states at a band's very edge aren't sampled; a negative barrier means that the Fermi level lies in the band, and its size is rough", "VASP supplied the band edges' small steps from the k-mesh to the true extrema, and the spin–orbit shift", "the two mixed elements' chemical potentials differ as the energies of formation of AlSb and GaSb do, or as nearly as the contact allows", "AlGaSb₂ is an ordered crystal, which stands for the alloy with equal parts", "a parent compound's calculated gap is 0.2 to 0.4 eV too narrow, so this crystal's is probably narrower than the real alloy's"], "caution": "Some of these results are doubtful; see the notes after them.", "electron_barrier_eV": 0.37, "hole_barrier_eV": 0.48, "hse06_band_gap_eV": 0.85, "interface_energy_J_per_m2": 0.57, "interface_energy_with_no_reservoir_J_per_m2": 1.41, "values_are": "means over the cells", "cells_without_a_result": 0, "barrier_standard_error_eV": 0.19, "barrier_standard_error_is": "from these cells' scatter", "chemical_potentials_against_the_elements_eV": {"Al": -0.3, "Ga": -0.23, "Sb": -0.23, "Ta": -0.96, "N": -0.96}, "cells": [{"contact_face": "(110)", "contact_strains_percent": [-0.9, -1.1], "area_angstrom2": 53.6, "formula": "Al13Ga14N32Sb26Ta26", "electron_barrier_eV": 0.18, "hole_barrier_eV": 0.67, "interface_energy_J_per_m2": 0.47, "rough_electron_barriers_at_the_semiconductors_upper_and_lower_faces_from_the_field_in_its_middle_eV": [0.24, 0.11], "k_mesh": [4, 4, 1], "largest_force_eV_per_angstrom": 0.243, "relaxation_settled": false, "thickest_mixed_layer_angstrom": 0.4, "contact_atoms": 58, "contact_atoms_over_3.6_angstrom_from_the_semiconductors": 36, "structure_from_the_learned_potential": {"lattice_angstrom": [[4.358, 6.152, 0.0], [-4.358, 6.152, 0.0], [2.19, -1.65, 41.068]], "species": ["Ta", "Ta", "N", "N", "Ta", "Ta", "N", "N", "N", "N", "N", "Ta", "N", "Ta", "Ta", "Ta", "N", "N", "Ta", "N", "N", "Ga", "Ga", "Sb", "Sb", "Sb", "Sb", "Al", "Al", "Ga", "Ga", "Sb", "Sb", "Sb", "Al", "Sb", "Al", "Ga", "Sb", "Ga", "Sb", "Sb", "Al", "Sb", "Al", "Ga", "Sb", "Ga", "Sb", "Sb", "Al", "Sb", "Al", "Ga", "Sb", "Ga", "Sb", "Al", "Al", "Sb", "Sb", "Sb", "Sb", "Ga", "Ga", "Al", "Al", "Sb", "Sb", "Sb", "Ga", "Ga", "Sb", "N", "N", "Al", "N", "N", "Ta", "Ta", "Ta", "N", "Ta", "N", "Ta", "N", "N", "N", "N", "N", "N", "Ta", "Ta", "Ta", "Ta", "Ta", "Ta", "Ta", "Ta", "N", "N", "N", "N", "Ta", "Ta", "Ta", "Ta", "N", "N", "N", "N"], "cartesian_positions_angstrom": [[2.153, 3.04, -17.301], [-2.159, 3.049, -17.248], [0.009, 9.203, -17.058], [-0.019, 2.925, -17.097], [-2.181, 6.03, -17.119], [2.211, 5.901, -17.109], [0.025, 6.2, -17.158], [0.026, 12.152, -17.204], [2.138, 7.593, -15.766], [-2.072, 7.6, -15.745], [-2.214, 4.511, -15.622], [-0.083, 4.497, -15.61], [2.202, 4.463, -15.588], [0.069, 7.428, -15.362], [0.126, 10.742, -15.302], [-2.249, 8.992, -14.414], [-0.169, 9.112, -14.243], [0.089, 2.973, -14.182], [-1.072, 1.487, -14.171], [0.042, 5.992, -14.102], [-0.086, 12.136, -13.92], [-0.042, 6.187, -12.164], [-4.304, 6.195, -11.88], [-2.162, 7.71, -11.845], [2.11, 7.687, -11.73], [0.029, 4.613, -9.944], [-0.016, 10.71, -9.82], [2.16, 3.058, -9.711], [-2.14, 3.148, -9.668], [0.007, 6.115, -7.69], [-0.001, 12.294, -7.645], [2.18, 7.669, -7.593], [-2.171, 7.656, -7.585], [0.0, 10.772, -5.448], [2.179, 3.076, -5.448], [0.0, 4.62, -5.448], [-2.179, 3.076, -5.448], [4.358, 6.152, -3.269], [-2.179, 7.684, -3.269], [0.0, 6.152, -3.269], [2.179, 7.684, -3.269], [0.0, 10.772, -1.09], [2.179, 3.076, -1.09], [0.0, 4.62, -1.09], [-2.179, 3.076, -1.09], [4.358, 6.152, 1.09], [-2.179, 7.684, 1.09], [0.0, 6.152, 1.09], [2.179, 7.684, 1.09], [0.0, 10.772, 3.269], [2.179, 3.076, 3.269], [0.0, 4.62, 3.269], [-2.179, 3.076, 3.269], [4.358, 6.152, 5.448], [-2.179, 7.684, 5.448], [0.0, 6.152, 5.448], [2.179, 7.684, 5.448], [2.176, 3.092, 7.592], [2.173, 9.24, 7.615], [-0.005, 10.782, 7.654], [-0.002, 4.626, 7.649], [-2.179, 7.668, 9.725], [2.172, 7.699, 9.793], [4.343, 6.149, 9.873], [0.006, 6.141, 9.866], [2.176, 3.139, 11.797], [2.158, 9.208, 11.983], [-0.009, 10.773, 12.075], [-0.011, 4.599, 12.058], [-2.17, 7.657, 13.861], [0.153, 6.316, 14.136], [4.215, 6.336, 14.178], [2.175, 7.959, 14.284], [-0.227, 6.001, 16.131], [-4.085, 6.023, 16.156], [-2.158, 6.027, 16.279], [-0.112, 9.11, 16.263], [0.172, 2.935, 16.282], [-2.149, 9.129, 16.322], [-0.154, 1.38, 17.426], [0.288, 7.54, 17.329], [2.189, 4.611, 17.457], [0.025, 10.627, 17.649], [2.236, 7.576, 17.734], [-0.011, 4.459, 17.624], [-2.124, 7.57, 17.644], [-2.161, 4.596, 17.581], [0.098, 12.313, 19.117], [0.074, 6.144, 19.033], [0.03, 2.793, 19.208], [0.027, 8.932, 19.169], [2.263, 5.881, 19.154], [2.216, 9.27, 19.183], [-2.15, 9.234, 19.17], [-2.091, 5.99, 19.302], [0.05, 10.666, 20.602], [-0.024, 1.302, 20.854], [0.033, 4.521, 20.59], [0.004, 7.418, 20.767], [-2.189, 7.679, 20.755], [2.221, 4.472, 20.919], [2.166, 7.551, 20.597], [-2.141, 4.465, 20.937], [2.228, 6.139, 22.336], [2.274, 8.95, 22.343], [-2.144, 6.106, 22.379], [-2.117, 9.062, 22.478], [0.08, 3.007, 22.197], [0.04, 5.86, 22.333], [0.071, 9.1, 22.138], [0.045, 11.972, 22.387]]}, "structure_relaxed_in_r2scan": {"lattice_angstrom": [[4.358, 6.152, 0.0], [-4.358, 6.152, 0.0], [2.32, -1.422, 40.91]], "species": ["Ta", "Ta", "N", "N", "Ta", "Ta", "N", "N", "N", "N", "N", "Ta", "N", "Ta", "Ta", "Ta", "N", "N", "Ta", "N", "N", "Ga", "Ga", "Sb", "Sb", "Sb", "Sb", "Al", "Al", "Ga", "Ga", "Sb", "Sb", "Sb", "Al", "Sb", "Al", "Ga", "Sb", "Ga", "Sb", "Sb", "Al", "Sb", "Al", "Ga", "Sb", "Ga", "Sb", "Sb", "Al", "Sb", "Al", "Ga", "Sb", "Ga", "Sb", "Al", "Al", "Sb", "Sb", "Sb", "Sb", "Ga", "Ga", "Al", "Al", "Sb", "Sb", "Sb", "Ga", "Ga", "Sb", "N", "N", "Al", "N", "N", "Ta", "Ta", "Ta", "N", "Ta", "N", "Ta", "N", "N", "N", "N", "N", "N", "Ta", "Ta", "Ta", "Ta", "Ta", "Ta", "Ta", "Ta", "N", "N", "N", "N", "Ta", "Ta", "Ta", "Ta", "N", "N", "N", "N"], "cartesian_positions_angstrom": [[2.173, 2.964, -17.216], [-2.252, 2.967, -17.234], [-0.038, 9.176, -17.048], [-0.058, 2.912, -17.006], [-2.217, 6.164, -17.072], [2.195, 5.906, -17.048], [0.014, 6.246, -17.057], [0.003, 12.109, -17.056], [2.122, 7.6, -15.693], [-2.098, 7.582, -15.618], [-2.243, 4.5, -15.663], [-0.169, 4.506, -15.634], [2.184, 4.459, -15.592], [0.05, 7.389, -15.298], [0.135, 10.79, -15.272], [-2.248, 9.025, -14.361], [-0.189, 9.126, -14.237], [0.071, 3.007, -14.111], [-1.037, 1.499, -14.158], [0.031, 5.943, -14.066], [-0.069, 12.113, -13.872], [-0.033, 6.157, -12.146], [-4.308, 6.197, -11.855], [-2.151, 7.681, -11.811], [2.108, 7.667, -11.729], [0.03, 4.624, -9.905], [-0.014, 10.712, -9.79], [2.159, 3.049, -9.701], [-2.133, 3.142, -9.684], [0.004, 6.121, -7.677], [-0.005, 12.295, -7.636], [2.177, 7.673, -7.599], [-2.177, 7.656, -7.578], [0.0, 10.772, -5.448], [2.179, 3.076, -5.448], [0.0, 4.62, -5.448], [-2.179, 3.076, -5.448], [4.358, 6.152, -3.269], [-2.179, 7.684, -3.269], [0.0, 6.152, -3.269], [2.179, 7.684, -3.269], [0.0, 10.772, -1.09], [2.179, 3.076, -1.09], [0.0, 4.62, -1.09], [-2.179, 3.076, -1.09], [4.358, 6.152, 1.09], [-2.179, 7.684, 1.09], [0.0, 6.152, 1.09], [2.179, 7.684, 1.09], [0.0, 10.772, 3.269], [2.179, 3.076, 3.269], [0.0, 4.62, 3.269], [-2.179, 3.076, 3.269], [4.358, 6.152, 5.448], [-2.179, 7.684, 5.448], [0.0, 6.152, 5.448], [2.179, 7.684, 5.448], [2.186, 3.102, 7.575], [2.167, 9.212, 7.648], [0.004, 10.798, 7.652], [-0.01, 4.615, 7.616], [-2.164, 7.684, 9.698], [2.158, 7.671, 9.844], [4.368, 6.169, 9.86], [-0.013, 6.125, 9.803], [2.22, 3.186, 11.736], [2.109, 9.182, 12.044], [0.021, 10.829, 12.075], [-0.051, 4.517, 11.927], [-2.104, 7.721, 13.767], [0.075, 6.177, 13.965], [4.366, 6.374, 14.198], [2.132, 7.735, 14.272], [-0.174, 5.965, 15.947], [-3.886, 6.094, 16.104], [-2.018, 6.065, 16.309], [0.07, 9.242, 16.162], [0.357, 3.012, 16.189], [-1.972, 9.214, 16.233], [0.034, 1.509, 17.409], [0.603, 7.57, 16.917], [2.311, 4.72, 17.391], [0.098, 10.735, 17.617], [2.439, 7.72, 17.659], [0.124, 4.539, 17.594], [-1.903, 7.649, 17.5], [-2.013, 4.694, 17.641], [0.317, 12.422, 19.041], [0.299, 6.359, 18.769], [0.275, 2.906, 19.084], [0.235, 9.225, 19.095], [2.45, 6.026, 19.035], [2.477, 9.331, 19.197], [-1.942, 9.284, 19.055], [-1.83, 6.216, 19.235], [0.098, 10.902, 20.582], [0.091, 1.459, 20.687], [0.119, 4.686, 20.437], [0.06, 7.639, 20.472], [-2.09, 7.771, 20.838], [2.286, 4.591, 20.758], [2.248, 7.65, 20.543], [-2.09, 4.724, 20.785], [2.445, 6.323, 22.213], [2.376, 9.19, 22.215], [-1.904, 6.22, 22.45], [-1.984, 9.314, 22.45], [0.212, 3.197, 22.143], [0.255, 6.154, 22.072], [0.177, 9.233, 22.066], [0.288, 12.203, 22.302]]}}, {"contact_face": "(110)", "contact_strains_percent": [-0.9, -1.1], "area_angstrom2": 80.4, "formula": "Al22Ga21N48Sb42Ta40", "electron_barrier_eV": 0.56, "hole_barrier_eV": 0.29, "interface_energy_J_per_m2": 0.67, "rough_electron_barriers_at_the_semiconductors_upper_and_lower_faces_from_the_field_in_its_middle_eV": [0.51, 0.62], "k_mesh": [4, 4, 1], "largest_force_eV_per_angstrom": 0.127, "relaxation_settled": true, "thickest_mixed_layer_angstrom": 0.0, "contact_atoms": 88, "contact_atoms_over_3.6_angstrom_from_the_semiconductors": 61, "structure_from_the_learned_potential": {"lattice_angstrom": [[4.358, 6.152, 0.0], [-8.716, 6.152, 0.0], [-0.117, 1.084, 43.559]], "species": ["Ta", "Ta", "Ta", "N", "Ta", "N", "Ta", "N", "N", "N", "Ta", "N", "N", "N", "Ta", "N", "N", "N", "Ta", "N", "Ta", "Ta", "Ta", "Ta", "Ta", "N", "N", "N", "Ta", "N", "N", "N", "Al", "Sb", "Al", "Al", "Sb", "Sb", "Ga", "Sb", "Sb", "Ga", "Sb", "Ga", "Al", "Sb", "Al", "Al", "Sb", "Sb", "Sb", "Sb", "Ga", "Ga", "Sb", "Ga", "Sb", "Al", "Sb", "Al", "Sb", "Al", "Ga", "Sb", "Ga", "Sb", "Ga", "Sb", "Sb", "Al", "Sb", "Al", "Sb", "Al", "Ga", "Sb", "Ga", "Sb", "Ga", "Sb", "Sb", "Al", "Sb", "Al", "Sb", "Al", "Ga", "Sb", "Ga", "Sb", "Ga", "Sb", "Sb", "Sb", "Al", "Al", "Al", "Sb", "Ga", "Sb", "Ga", "Sb", "Sb", "Ga", "Sb", "Al", "Al", "Sb", "Al", "Sb", "Ga", "Sb", "Sb", "Ga", "Sb", "Ga", "Al", "N", "N", "N", "Ta", "N", "N", "N", "Ta", "Ta", "Ta", "Ta", "Ta", "Ta", "N", "N", "N", "N", "N", "N", "Ta", "N", "N", "Ta", "N", "N", "Ta", "N", "N", "Ta", "Ta", "Ta", "Ta", "N", "N", "N", "N", "N", "N", "Ta", "Ta", "Ta", "Ta", "Ta", "Ta", "N", "N", "N", "N", "N", "N", "Ta", "Ta", "Ta", "Ta", "Ta", "Ta"], "cartesian_positions_angstrom": [[-6.874, 8.281, -19.388], [0.368, 6.285, -19.279], [-5.411, 4.235, -19.231], [0.952, 4.16, -19.187], [-4.179, 9.272, -19.173], [-6.244, 6.209, -19.225], [-2.695, 5.188, -19.135], [-3.264, 7.298, -19.289], [-0.506, 8.281, -19.033], [-4.606, 11.411, -19.273], [-1.278, 1.048, -19.082], [-1.807, 3.179, -19.196], [-5.523, 8.854, -17.735], [-2.593, 9.797, -17.787], [-2.047, 7.796, -17.577], [-1.156, 5.687, -17.742], [-4.069, 4.655, -17.585], [0.344, 1.596, -17.775], [-7.678, 5.563, -17.527], [1.724, 6.741, -17.499], [2.557, 4.775, -17.659], [-0.615, 3.548, -17.427], [-3.462, 2.549, -17.413], [-6.903, 8.316, -16.48], [0.23, 6.046, -16.329], [1.066, 4.099, -16.31], [-6.28, 6.405, -16.204], [-4.703, 11.276, -16.231], [-4.446, 5.876, -16.079], [-1.92, 3.07, -16.104], [-0.555, 8.058, -16.059], [-3.157, 7.326, -15.95], [-2.013, 8.392, -14.776], [-4.306, 10.394, -14.358], [-2.092, 3.397, -14.269], [1.965, 3.171, -13.906], [-4.538, 4.341, -13.822], [0.001, 4.952, -13.703], [-4.359, 12.183, -12.191], [-2.07, 1.609, -12.147], [-2.232, 7.72, -12.096], [-4.348, 6.131, -11.879], [-6.566, 7.598, -11.91], [0.037, 6.446, -11.622], [-2.214, 9.275, -9.892], [-4.404, 10.773, -9.883], [-2.104, 3.087, -9.895], [2.158, 3.053, -9.782], [-4.332, 4.571, -9.751], [0.033, 4.674, -9.682], [-2.192, 7.73, -7.678], [-2.158, 1.577, -7.668], [-4.373, 12.292, -7.658], [-4.344, 6.153, -7.614], [-6.538, 7.669, -7.611], [0.004, 6.22, -7.556], [-4.358, 4.62, -5.448], [-2.179, 9.228, -5.448], [-4.358, 10.772, -5.448], [2.179, 3.076, -5.448], [0.0, 4.62, -5.448], [-2.179, 3.076, -5.448], [-4.358, 6.152, -3.269], [-2.179, 7.684, -3.269], [4.358, 6.152, -3.269], [-6.537, 7.684, -3.269], [0.0, 6.152, -3.269], [2.179, 7.684, -3.269], [-4.358, 4.62, -1.09], [-2.179, 9.228, -1.09], [-4.358, 10.772, -1.09], [2.179, 3.076, -1.09], [0.0, 4.62, -1.09], [-2.179, 3.076, -1.09], [-4.358, 6.152, 1.09], [-2.179, 7.684, 1.09], [4.358, 6.152, 1.09], [-6.537, 7.684, 1.09], [0.0, 6.152, 1.09], [2.179, 7.684, 1.09], [-4.358, 4.62, 3.269], [-2.179, 9.228, 3.269], [-4.358, 10.772, 3.269], [2.179, 3.076, 3.269], [0.0, 4.62, 3.269], [-2.179, 3.076, 3.269], [-4.358, 6.152, 5.448], [-2.179, 7.684, 5.448], [4.358, 6.152, 5.448], [-6.537, 7.684, 5.448], [0.0, 6.152, 5.448], [2.179, 7.684, 5.448], [-4.363, 10.739, 7.558], [-0.004, 4.584, 7.616], [-6.534, 9.205, 7.621], [-2.159, 9.227, 7.62], [-2.209, 3.064, 7.655], [-4.353, 4.639, 7.685], [-0.058, 0.057, 9.628], [-6.532, 7.629, 9.771], [-0.004, 6.12, 9.786], [-2.152, 7.69, 9.802], [2.131, 7.716, 9.89], [-4.317, 6.122, 9.944], [-4.421, 10.785, 11.705], [-2.173, 9.38, 11.852], [-6.529, 9.183, 11.914], [-0.018, 4.537, 11.948], [-2.193, 3.016, 12.19], [-4.293, 4.646, 12.242], [-4.384, 12.22, 13.895], [-6.492, 7.481, 13.987], [-2.175, 7.962, 14.083], [-0.124, 5.859, 14.229], [2.084, 7.44, 14.401], [-4.151, 6.236, 14.556], [-3.874, 10.358, 15.339], [-4.032, 5.844, 16.492], [-2.43, 1.719, 16.495], [-5.237, 9.848, 16.535], [-6.559, 8.481, 16.58], [0.365, 2.961, 16.608], [-2.543, 10.758, 16.612], [-1.032, 6.818, 16.689], [-1.784, 8.728, 16.807], [-0.283, 4.891, 16.807], [-5.412, 5.338, 17.735], [0.594, 7.504, 17.836], [-1.017, 2.16, 17.998], [-2.6, 6.28, 18.043], [-1.775, 4.28, 17.982], [-0.4, 9.439, 18.16], [-6.173, 7.293, 18.149], [4.007, 6.333, 18.109], [-3.258, 8.364, 18.064], [1.019, 5.406, 18.19], [-4.101, 10.489, 18.142], [-4.167, 5.783, 19.603], [1.71, 7.855, 19.674], [-3.182, 3.818, 19.504], [-5.549, 9.914, 19.708], [-2.523, 10.971, 19.506], [2.507, 5.796, 19.525], [0.373, 2.737, 19.549], [-1.056, 6.862, 19.564], [-4.635, 7.939, 19.563], [-7.691, 6.855, 19.682], [-0.446, 4.746, 19.759], [-1.91, 8.872, 19.761], [-2.027, 4.266, 21.362], [-6.095, 7.401, 21.124], [-0.289, 9.453, 21.136], [1.112, 5.361, 21.198], [3.799, 6.316, 21.254], [-3.383, 8.39, 21.379], [1.608, 3.206, 21.177], [-2.61, 6.359, 21.062], [-1.13, 2.265, 21.096], [-3.98, 10.487, 21.106], [-5.65, 5.244, 21.204], [0.122, 7.313, 21.26], [1.736, 7.873, 22.642], [-2.718, 10.913, 22.861], [-1.336, 6.755, 22.839], [0.086, 2.658, 22.846], [-5.51, 9.938, 22.579], [-4.084, 5.833, 22.625], [-7.652, 6.862, 22.626], [-3.484, 3.733, 22.96], [2.397, 5.79, 22.912], [-4.901, 7.844, 22.887], [-1.792, 8.927, 22.78], [-0.383, 4.775, 22.699]]}, "structure_relaxed_in_r2scan": {"lattice_angstrom": [[4.358, 6.152, 0.0], [-8.716, 6.152, 0.0], [-0.089, 0.999, 43.529]], "species": ["Ta", "Ta", "Ta", "N", "Ta", "N", "Ta", "N", "N", "N", "Ta", "N", "N", "N", "Ta", "N", "N", "N", "Ta", "N", "Ta", "Ta", "Ta", "Ta", "Ta", "N", "N", "N", "Ta", "N", "N", "N", "Al", "Sb", "Al", "Al", "Sb", "Sb", "Ga", "Sb", "Sb", "Ga", "Sb", "Ga", "Al", "Sb", "Al", "Al", "Sb", "Sb", "Sb", "Sb", "Ga", "Ga", "Sb", "Ga", "Sb", "Al", "Sb", "Al", "Sb", "Al", "Ga", "Sb", "Ga", "Sb", "Ga", "Sb", "Sb", "Al", "Sb", "Al", "Sb", "Al", "Ga", "Sb", "Ga", "Sb", "Ga", "Sb", "Sb", "Al", "Sb", "Al", "Sb", "Al", "Ga", "Sb", "Ga", "Sb", "Ga", "Sb", "Sb", "Sb", "Al", "Al", "Al", "Sb", "Ga", "Sb", "Ga", "Sb", "Sb", "Ga", "Sb", "Al", "Al", "Sb", "Al", "Sb", "Ga", "Sb", "Sb", "Ga", "Sb", "Ga", "Al", "N", "N", "N", "Ta", "N", "N", "N", "Ta", "Ta", "Ta", "Ta", "Ta", "Ta", "N", "N", "N", "N", "N", "N", "Ta", "N", "N", "Ta", "N", "N", "Ta", "N", "N", "Ta", "Ta", "Ta", "Ta", "N", "N", "N", "N", "N", "N", "Ta", "Ta", "Ta", "Ta", "Ta", "Ta", "N", "N", "N", "N", "N", "N", "Ta", "Ta", "Ta", "Ta", "Ta", "Ta"], "cartesian_positions_angstrom": [[-6.927, 8.245, -19.372], [0.342, 6.244, -19.249], [-5.404, 4.253, -19.192], [0.841, 4.095, -19.204], [-4.253, 9.25, -19.169], [-6.303, 6.194, -19.231], [-2.777, 5.146, -19.138], [-3.329, 7.273, -19.186], [-0.575, 8.228, -18.927], [-4.67, 11.435, -19.229], [-1.352, 1.107, -19.024], [-1.92, 3.166, -19.216], [-5.574, 8.832, -17.717], [-2.634, 9.808, -17.746], [-2.201, 7.848, -17.536], [-1.174, 5.661, -17.72], [-4.116, 4.632, -17.533], [0.277, 1.549, -17.749], [-7.767, 5.552, -17.515], [1.698, 6.72, -17.461], [2.478, 4.743, -17.667], [-0.653, 3.497, -17.468], [-3.526, 2.515, -17.416], [-6.962, 8.297, -16.467], [0.206, 6.001, -16.313], [0.983, 4.08, -16.319], [-6.348, 6.356, -16.208], [-4.777, 11.259, -16.235], [-4.491, 5.924, -16.111], [-1.952, 3.05, -16.144], [-0.575, 8.022, -16.067], [-3.182, 7.367, -15.881], [-1.999, 8.449, -14.727], [-4.299, 10.404, -14.322], [-2.108, 3.373, -14.3], [2.02, 3.079, -13.9], [-4.54, 4.384, -13.867], [0.016, 4.864, -13.704], [-4.374, 12.203, -12.189], [-2.101, 1.603, -12.159], [-2.244, 7.7, -12.091], [-4.37, 6.128, -11.858], [-6.568, 7.592, -11.851], [0.01, 6.394, -11.655], [-2.231, 9.263, -9.893], [-4.407, 10.785, -9.887], [-2.108, 3.076, -9.89], [2.16, 3.057, -9.744], [-4.341, 4.561, -9.756], [0.028, 4.671, -9.68], [-2.198, 7.715, -7.675], [-2.164, 1.558, -7.661], [-4.376, 12.284, -7.657], [-4.349, 6.141, -7.615], [-6.541, 7.654, -7.593], [-0.003, 6.207, -7.556], [-4.358, 4.62, -5.448], [-2.179, 9.228, -5.448], [-4.358, 10.772, -5.448], [2.179, 3.076, -5.448], [0.0, 4.62, -5.448], [-2.179, 3.076, -5.448], [-4.358, 6.152, -3.269], [-2.179, 7.684, -3.269], [4.358, 6.152, -3.269], [-6.537, 7.684, -3.269], [0.0, 6.152, -3.269], [2.179, 7.684, -3.269], [-4.358, 4.62, -1.09], [-2.179, 9.228, -1.09], [-4.358, 10.772, -1.09], [2.179, 3.076, -1.09], [0.0, 4.62, -1.09], [-2.179, 3.076, -1.09], [-4.358, 6.152, 1.09], [-2.179, 7.684, 1.09], [4.358, 6.152, 1.09], [-6.537, 7.684, 1.09], [0.0, 6.152, 1.09], [2.179, 7.684, 1.09], [-4.358, 4.62, 3.269], [-2.179, 9.228, 3.269], [-4.358, 10.772, 3.269], [2.179, 3.076, 3.269], [0.0, 4.62, 3.269], [-2.179, 3.076, 3.269], [-4.358, 6.152, 5.448], [-2.179, 7.684, 5.448], [4.358, 6.152, 5.448], [-6.537, 7.684, 5.448], [0.0, 6.152, 5.448], [2.179, 7.684, 5.448], [-4.359, 10.747, 7.548], [-0.006, 4.589, 7.606], [-6.531, 9.206, 7.629], [-2.163, 9.222, 7.624], [-2.21, 3.064, 7.66], [-4.358, 4.644, 7.679], [-0.042, 0.058, 9.612], [-6.524, 7.634, 9.791], [-0.004, 6.105, 9.774], [-2.151, 7.682, 9.806], [2.136, 7.686, 9.879], [-4.318, 6.119, 9.942], [-4.422, 10.8, 11.68], [-2.2, 9.352, 11.88], [-6.534, 9.202, 11.938], [-0.029, 4.536, 11.92], [-2.193, 2.998, 12.166], [-4.303, 4.622, 12.225], [-4.376, 12.204, 13.88], [-6.5, 7.486, 14.03], [-2.174, 7.876, 14.064], [-0.096, 5.777, 14.249], [2.081, 7.385, 14.341], [-4.184, 6.2, 14.522], [-3.902, 10.36, 15.347], [-4.057, 5.766, 16.464], [-2.441, 1.649, 16.456], [-5.262, 9.808, 16.512], [-6.597, 8.457, 16.622], [0.32, 2.875, 16.589], [-2.563, 10.648, 16.622], [-1.103, 6.729, 16.69], [-1.843, 8.62, 16.793], [-0.356, 4.82, 16.81], [-5.404, 5.29, 17.711], [0.588, 7.416, 17.809], [-1.078, 2.006, 17.992], [-2.657, 6.156, 18.08], [-1.803, 4.167, 18.044], [-0.462, 9.319, 18.114], [-6.219, 7.189, 18.125], [4.002, 6.259, 18.086], [-3.302, 8.253, 18.059], [0.971, 5.316, 18.153], [-4.173, 10.442, 18.154], [-4.285, 5.658, 19.554], [1.673, 7.772, 19.661], [-3.28, 3.738, 19.428], [-5.593, 9.796, 19.647], [-2.595, 10.897, 19.488], [2.449, 5.688, 19.46], [0.365, 2.672, 19.506], [-1.096, 6.741, 19.586], [-4.673, 7.811, 19.56], [-7.701, 6.83, 19.699], [-0.437, 4.622, 19.781], [-1.953, 8.77, 19.753], [-2.116, 4.155, 21.24], [-6.116, 7.332, 21.17], [-0.402, 9.35, 21.123], [1.117, 5.268, 21.204], [3.757, 6.144, 21.18], [-3.385, 8.277, 21.39], [1.649, 3.146, 21.111], [-2.736, 6.283, 20.972], [-1.152, 2.14, 21.05], [-4.013, 10.298, 21.067], [-5.747, 5.163, 21.192], [0.152, 7.214, 21.272], [1.76, 7.794, 22.669], [-2.735, 10.789, 22.868], [-1.349, 6.689, 22.762], [0.086, 2.574, 22.786], [-5.547, 9.826, 22.6], [-4.117, 5.724, 22.601], [-7.735, 6.724, 22.593], [-3.588, 3.615, 22.897], [2.375, 5.7, 22.946], [-4.881, 7.722, 22.935], [-1.79, 8.83, 22.843], [-0.489, 4.682, 22.599]]}}], "notes_on_the_results": {"notes": ["the relaxation of cell 1 stopped before it had settled, so those values aren't a fully relaxed interface's", "at this strain the contact's ideal crystal is unstable, and distorts in the cell as it does in the bulk; the interface energy is rough, since a thin film needn't distort just as that bulk does, and each 0.03 eV an atom between them is worth about 0.3 J/m², or 46% of the interface energy", "at electron barriers under 0.15 eV the Fermi level is inside r²SCAN's own conduction band, whose electrons may hold the barrier up", "the search could add or remove atoms at the chemical potentials given, as if from a reservoir, and the interface energy includes what that gained; had the two crystals been their only source, with pure elements left over or the alloy's proportions shifted, the same cells would give 1.41 J/m², or less if those elements reacted in turn"]}, "run_times": ["structure search with the learned potential PET-MAD, 4 runs (111 to 189 atoms): 693 to 1,022 s each on 16 vCPUs (AMD EPYC).", "r²SCAN relaxation in our DFT code, 2 runs (111 to 173 atoms): 454 to 900 s each on 16 vCPUs (AMD EPYC).", "r²SCAN single point in our DFT code (111 atoms): 517 s on 16 vCPUs (AMD EPYC).", "r²SCAN single point in our DFT code (173 atoms): 178 s on 60 vCPUs (Intel Xeon).", "relaxation of the strained bulk contact with the learned potential PET-MAD, 2 runs (2 atoms): 16 to 17 s each on 4 vCPUs (AMD EPYC).", "relaxations of a shaken bulk supercell with the learned potential PET-MAD, 2 runs (48 to 72 atoms): 38 to 48 s each on 16 vCPUs (AMD EPYC).", "r²SCAN relaxation of a bulk supercell of the contact in our DFT code, 2 runs (48 to 72 atoms): 112 to 259 s each on 16 vCPUs (AMD EPYC).", "r²SCAN single point of a bulk supercell of the contact in our DFT code, 4 runs (48 to 72 atoms): 54 to 244 s each on 16 vCPUs (AMD EPYC, Intel Xeon).", "r²SCAN single points of the bulk references in our DFT code (2 atoms): 4 s on 16 vCPUs (AMD EPYC)."]}